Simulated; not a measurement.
{"formula": "Sb2S3", "space_group": "Pnma", "property": "sound speeds, the Debye temperature, and rough estimates of the thermal conductivity", "method": {"name": "Christoffel's equation for sound, starting from the crystal as relaxed in rVV10", "program": "VASP 6.6.1", "run_in": "rVV10", "by_quantity": ["Debye temperature, longitudinal speed of sound, transverse speed of sound: rVV10, from the elastic constants"], "in_general": "The elastic constants, from strained cells in the ground state's own method, give the speeds and the Debye temperature. Cahill's model gives the conductivity of a glass, and Slack's formula a rough one for the crystal, with no scattering calculated and the anharmonicity guessed from Poisson's ratio. In our test on 51 measured crystals, with r²SCAN's elastic constants, Slack's was typically off by a factor of 2.6, either way. The ground state's own program gives the stresses. Our own scripts fit the elastic constants to them, and apply the published formulas."}, "notes": ["Its strongest bonds join up in one direction at most, so the forces between its chains, molecules, ions or lone atoms set most of its speeds. Vibrations, which are left out, would soften those forces."], "values": {"longitudinal_sound_speed_of_a_polycrystal_in_km/s": 3.37, "shear_sound_speed_of_a_polycrystal_in_km/s": 1.8, "Debye_mean_of_the_sound_speeds_in_km/s": 1.94, "highest_sound_speed_in_any_direction_in_km/s": 4.48, "lowest_sound_speed_in_any_direction_in_km/s": 1.09, "acoustic_impedance_of_a_polycrystal_in_MRayl": 14.9, "Debye_temperature_from_the_elastic_constants_in_K": 196, "least_lattice_thermal_conductivity_at_300_K_by_Cahill's_model_in_W/(m_K)": 0.43, "lattice_thermal_conductivity_at_300_K_by_Slack's_formula_in_W/(m_K)": 0.7}, "structure": {"cell": {"a": 11.5, "b": 3.928, "c": 11.28}, "sites": [["Sb", "4c", 0.0266, 0.25, 0.1729], ["Sb", "4c", 0.3498, 0.25, 0.9638], ["S", "4c", 0.0506, 0.25, 0.6254], ["S", "4c", 0.2093, 0.25, 0.308], ["S", "4c", 0.3758, 0.25, 0.5592]], "relaxed_in": "rVV10", "starting_structure": "a measured one from the Crystallography Open Database"}, "notes_on_the_results": {"notes": ["Sound, from the elastic constants by VASP's rVV10: in a polycrystal 3.37 km/s lengthwise and 1.80 in shear, from a bulk modulus of 31.0 GPa, a shear modulus of 14.4 GPa and a density of 4.43 g/cm³. Its acoustic impedance is 14.9 MRayl.", "The three waves' speeds in km/s are 2.86, 1.79 and 1.09 along a; 4.48, 2.53 and 1.09 along b; 3.35, 2.53 and 1.79 along c. Over all directions they range from 1.09 to 4.48.", "Debye temperature: 196 K, from a mean speed of 1.94 km/s, which is over the single crystal's directions and weights the slowest waves most.", "Cahill's model gives 0.43 W/(m K) at 300 K for the conductivity that its lattice would have as a glass, which is roughly the least that it could have.", "Slack's formula gives 0.68 W/(m K) at 300 K, for 20 atoms in the primitive cell and a Grüneisen parameter of 1.77, which is only guessed from Poisson's ratio, 0.30. No scattering of phonons was calculated."]}, "run_times": {"this_calculation": ["The learned potential PET-OMat, finite-difference Hessian to precondition DFT's relaxation, 7 runs (20 atoms): 9 to 13 s each on 4 vCPUs, summing to 78 s.", "VASP, rVV10 relaxation in a fixed cell for the elastic constants, 7 runs (20 atoms, 40 k-points): from 5.0 min (2 steps) to 16 min (5 steps) on 32 vCPUs, summing to 61 min.", "Together these used 32 vCPU-hours."]}}